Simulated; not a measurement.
{"formula": "LaRh3Bi", "space_group": "Imma", "property": "relaxed structure and formation energy", "method": {"name": "r²SCAN", "program": "dft", "known_error": "On compounds other than oxides and halides in our tests, it missed measured formation enthalpies by 0.06 eV per atom and volumes by 1.6% on average. Its competing phases and elements may have used any of our builds. Put on one zero, their energies agreed within 0.13 meV per atom in nine of ten, but about one magnetic run in fifty ended in another state."}, "notes": ["A learned potential took the relaxation's first steps, and DFT finished it. No distortion of lower symmetry was looked for, except any that an order of spins or orbitals brings, so the crystal may be unstable against one.", "The values with spin–orbit coupling rest on a further run, with no atom moved. All the others leave it out. In our tests on four compounds of Pb, formation energies lay 0.12 eV per atom below measured enthalpies on average without the coupling, and 0.03 below with it.", "The hull is built from a list of measured and predicted phases of these elements, in the same method. Most of those were relaxed by a learned potential and then loosely by DFT, which in a few left the potential's cell as it was.", "In our tests the cohesive energies of 22 transition metals missed by 0.4 eV per atom on average, and a compound carries its elements' errors in proportion.", "Without spin–orbit coupling, which lowers free atoms of Tl, Pb, Bi and Po, the cohesive energy is too high.", "The states at the Fermi level are averaged over about 0.1 eV.", "A label such as Rh1 counts that element's sites, in the structure's order.", "The formation energy is relative to double hcp La, fcc Rh and rhombohedral Bi.", "Our list of phases has no other structure of this formula, so none was compared."], "structure": {"cell": {"a": 5.714, "b": 7.771, "c": 9.028}, "sites": [["La", "4e", 0, 0.25, 0.4865], ["Rh", "4e", 0, 0.25, 0.7837], ["Rh", "8g", 0.25, 0.0535, 0.25], ["Bi", "4a", 0, 0, 0]], "relaxed_in": "r²SCAN", "before_relaxation": {"source": "a calculated one from the Alexandria database", "space_group": "Imma", "cell": {"a": 5.734, "b": 7.788, "c": 9.138}, "sites": [["La", "4e", 0, 0.25, 0.4881], ["Rh", "4e", 0, 0.25, 0.7841], ["Rh", "8g", 0.25, 0.0563, 0.25], ["Bi", "4a", 0, 0, 0]]}}, "values": {"formation_energy_eV_per_atom": -0.434, "energy_above_hull_meV_per_atom": 111, "cohesive_energy_eV_per_atom": 4.94, "band_gap_eV": 0.0, "states_at_fermi_level_per_eV_per_atom": 0.44, "unenhanced_sommerfeld_coefficient_mJ_per_K2_per_mol_of_atoms": 1.04, "density_g_per_cm3": 10.88, "volume_Å3_per_atom": 20.04, "magnetic_order": "none", "formation_energy_with_spin_orbit_eV_per_atom": -0.406, "band_gap_with_spin_orbit_eV": 0.0, "states_at_fermi_level_with_spin_orbit_per_eV_per_atom": 0.46, "dimensions_of_bonding": 3, "is_polar": false, "nearest_neighbours_Å": {"La–Rh": 2.68, "Rh–Bi": 2.7}, "neighbours": {"La": "11 Rh (5 at 2.68 to 2.99 and 6 at 3.53 to 3.64 Å), 4 Bi at 3.46 Å and 2 La at 3.89 Å", "Rh1": "3 La (1 at 2.68 and 2 at 3.53 Å), 2 Bi at 2.75 Å and 6 Rh (4 at 2.77 and 2 at 2.92 Å)", "Rh2": "2 Bi at 2.70 Å, 5 Rh (2 at 2.77, 2 at 2.86 and 1 at 3.05 Å) and 2 La at 2.99 Å", "Bi": "6 Rh (4 at 2.70 and 2 at 2.75 Å) and 4 La at 3.46 Å"}, "shortest_distances_of_other_pairs_Å": {"Bi–Bi": 3.89}, "lowest_mixture_of_other_formulas": [{"formula": "La2Rh3Bi2", "space_group": "I2_13", "share_of_atoms": 0.7, "formation_energy_eV_per_atom": -0.778, "structure_is_from": "Alexandria"}, {"formula": "Rh", "share_of_atoms": 0.3}], "energy_above_that_mixture_meV_per_atom": 111}, "notes_on_the_results": {"notes": ["No lower state came from starting with parallel or opposed spins."]}, "run_times": {"relaxation_and_ground_state": ["The learned potential PET-MAD, first guess at the structure, which DFT may not use (10 atoms): 10 s on 4 vCPUs (AMD EPYC).", "r²SCAN single point, 8 runs (10 atoms): from 9 s (144 k-points, light settings) to 23 s (500 k-points) on 4 vCPUs (Intel Xeon), summing to 2.0 min.", "r²SCAN single point, 4 runs (20 atoms, spin-polarised, light settings): from 11 s (96 k-points) to 28 s (72 k-points) on 16 vCPUs, summing to 69 s.", "r²SCAN relaxation (10 atoms, 240 k-points, 7 steps): 14 s on 16 vCPUs (Intel Xeon).", "r²SCAN single point with band energies (10 atoms, 256 k-points, bands at 182 k-points): 16 s on 16 vCPUs (Intel Xeon).", "r²SCAN single point with density of states (10 atoms, 5×5×5 k-mesh, 10×10×10 k-mesh for the density of states): 16 s on 16 vCPUs (Intel Xeon).", "r²SCAN+SOC single point with density of states (10 atoms, 5×5×5 k-mesh, 10×10×10 k-mesh for the density of states): 48 s on 16 vCPUs (Intel Xeon).", "Together these used 52 vCPU-minutes."]}}